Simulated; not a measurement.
{"formula": "BiMnAlO5", "space_group": "Pbam", "property": "effective masses", "method": {"name": "r²SCAN+U without spin–orbit coupling or phonons, as the bare bands' conductivity masses, averaged over each edge's carriers at 300 K", "program": "The DFT code and BoltzTraP2 26.3.1"}, "notes": ["A carrier's mass is the harmonic mean over directions.", "The distance to the next band is the least at one k-point, among the states within 0.1 eV of the edge.", "Spin–orbit coupling on its heavy atoms can change the masses markedly.", "The moments are held in their order, which a real crystal may have lost at 300 K. Another order, even of nearly the same energy, can halve or double a heavy mass.", "These masses can depend strongly on the U, and with the same U two codes differed by a quarter in one of our tests. Real carriers in such a crystal may hop as small polarons, which are left out.", "The remaining notes are on the crystal's structure and ground state.", "In our tests on oxides, the gap in r²SCAN with a U missed measured ones by 0.5 eV on average, and was about as often too wide as too narrow.", "r²SCAN+U can choose the wrong magnetic order, or give one to a crystal that really has none."], "caution": "Some of these results are doubtful; see the notes after them.", "structure": {"cell": {"a": 7.405, "b": 8.473, "c": 5.67}, "sites": [["Bi", "4g", 0.1413, 0.3341, 0], ["Mn", "4e", 0, 0, 0.2583], ["Al", "4h", 0.1103, 0.6418, 0.5], ["O", "4f", 0, 0.5, 0.2891], ["O", "4g", 0.1551, 0.0523, 0], ["O", "4h", 0.1583, 0.0703, 0.5], ["O", "8i", 0.1034, 0.7938, 0.2604]], "relaxed_in": "r²SCAN+U (U = 1.7 eV on Mn)", "starting_structure": "a calculated one from the Materials Project"}, "values": {"electron_mass_mₑ": 3.4, "electron_masses_by_direction_mₑ": {"along b": 3.1, "along a": 3.4, "along c": 3.7}, "electron_density_of_states_mass_mₑ": 4.3, "effective_density_of_conduction_states_at_300_K_per_cm3": 2.2e+20, "distance_to_the_next_conduction_band_of_its_spin_eV": 0.0, "hole_mass_mₑ": 2.0, "hole_masses_by_direction_mₑ": {"along c": 1.6, "along b": 1.8, "along a": 3.2}, "hole_density_of_states_mass_mₑ": 2.1, "effective_density_of_valence_states_at_300_K_per_cm3": 7.4e+19, "distance_to_the_next_valence_band_of_its_spin_eV": 0.21}, "ground_state": {"method": "r²SCAN+U", "program": "dft", "energy_above_hull_meV_per_atom": 15, "magnetic_order": "antiferromagnetic"}, "notes_on_the_results": {"notes": ["The gap of these bands, 1.24 eV, is well under HSE06's, 2.14, but HSE06 can overstate the gaps of such compounds, so either may be the nearer.", "The magnetic cell is twice as large as the crystal's primitive cell. That folds the bands, so the next band can be the same one, brought from another wavevector."], "on_the_method": {"known_error": "We have no test on magnets or on bands as narrow as its electrons', whose masses depend strongly on the functional and the U, and whose real carriers often hop as small polarons."}}, "run_times": {"this_property": ["r²SCAN+U single point with band energies, 9 runs (64 atoms, 64 k-points, spin-polarised): from 67 s (bands at 20 k-points) to 4.7 min (bands at 160 k-points) on 16 vCPUs, summing to 30 min.", "BoltzTraP2, band interpolation and Boltzmann transport (64 atoms, 20 bands, 445 irreducible k-points): 13 s on 4 vCPUs (AMD EPYC).", "Together these used 8.1 vCPU-hours."]}}